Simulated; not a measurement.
{"formula": "Y3RuGe3", "space_group": "C2/m", "property": "electric field gradients and quadrupole couplings", "method": {"name": "r²SCAN", "program": "dft", "known_error": "In our tests on 74 crystals, 83 quadrupole couplings of various elements lay typically 10% from the measured ones, and within 25% four times in five, though small ones can be far off."}, "notes": ["The gradients are for atoms at rest. Vzz is the tensor's principal value of largest size. A coupling is the size of eQVzz/h, for the isotope's tabulated quadrupole moment Q (Stone, IAEA, INDC(NDS)-0833, 2021). A site's number counts its element's sites in the structure's order."], "caution": "Some of these results are doubtful; see the notes after them.", "structure": {"cell": {"a": 10.764, "b": 4.265, "c": 13.853, "beta": 110.67}, "sites": [["Y", "4i", 0.0234, 0, 0.3779], ["Y", "4i", 0.0992, 0, 0.9202], ["Y", "4i", 0.2427, 0, 0.2297], ["Ru", "4i", 0.2538, 0, 0.5865], ["Ge", "4i", 0.3621, 0, 0.455], ["Ge", "4i", 0.3765, 0, 0.9253], ["Ge", "4i", 0.4547, 0, 0.7604]], "relaxed_in": "r²SCAN", "starting_structure": "a calculated one from the Alexandria database"}, "values": {"sites": {"Y1": {"Vzz_1e21_V_per_m2": -3.96, "asymmetry": 0.12}, "Y2": {"Vzz_1e21_V_per_m2": -2.71, "asymmetry": 0.04}, "Y3": {"Vzz_1e21_V_per_m2": 2.6, "asymmetry": 0.32}, "Ru": {"Vzz_1e21_V_per_m2": -4.2, "asymmetry": 0.7, "isotope": "101Ru", "quadrupole_coupling_size_MHz": 46.7, "highest_NQR_line_MHz": 13.0}, "Ge1": {"Vzz_1e21_V_per_m2": 8.43, "asymmetry": 0.93, "Vzz_axis": "at 62° to its shortest bond (to Ru)", "isotope": "73Ge", "quadrupole_coupling_size_MHz": 40.0, "highest_NQR_line_MHz": 6.17}, "Ge2": {"Vzz_1e21_V_per_m2": -9.05, "asymmetry": 0.2, "Vzz_axis": "along b", "isotope": "73Ge", "quadrupole_coupling_size_MHz": 42.9, "highest_NQR_line_MHz": 7.13}, "Ge3": {"Vzz_1e21_V_per_m2": 9.84, "asymmetry": 0.36, "Vzz_axis": "towards a neighbouring Ge", "isotope": "73Ge", "quadrupole_coupling_size_MHz": 46.7, "highest_NQR_line_MHz": 7.69}}}, "ground_state": {"method": "r²SCAN", "program": "dft", "energy_above_hull_meV_per_atom": 0, "magnetic_order": "none"}, "notes_on_the_results": {"notes": ["By Löwdin's projections, Ge1's p orbital along the axis of Vzz holds 0.91 electrons, and the two across it 1.03 each on average; Ge2's p orbital along the axis of Vzz holds 1.16 electrons, and the two across it 0.96 each on average; Ge3's p orbital along the axis of Vzz holds 0.91 electrons, and the two across it 1.13 each on average. These counts move charge from anions to cations, so they compare only between sites with like neighbours, and to about 0.03 electron. In our tests such counts followed large changes of a gradient, but not always those of about 10%.", "At Y1, Y2, Y3 and Ru, a coarser mesh of k-points may change the gradient by up to a quarter, or by 0.04 × 10²¹ V/m² where it is small.", "Where the asymmetry is near 1, Vzz's sign and axis say little."]}, "run_times": {"this_property": ["r²SCAN single point with electric field gradients, 2 runs (14 atoms): 15 s (288 k-points) and 34 s (735 k-points) on 16 vCPUs (AMD EPYC).", "r²SCAN single point (14 atoms, 288 k-points): 22 s on 16 vCPUs (AMD EPYC).", "Together these used 19 vCPU-minutes."]}}